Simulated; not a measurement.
{"formula": "Na4Sc3NpS8", "space_group": "R-3m", "property": "electric field gradients and quadrupole couplings", "method": {"name": "r²SCAN", "program": "dft", "known_error": "In our tests on 74 crystals, none a known magnet or with a U, 83 quadrupole couplings lay typically 10% from the measured ones, but small ones can be far off, and in four salts with nearly degenerate d orbitals Fe's Mössbauer splittings were mostly 1.6 to 3 times too large."}, "notes": ["The gradients are for atoms at rest. Vzz is the tensor's principal value of largest size. A coupling is the size of eQVzz/h, for the isotope's tabulated quadrupole moment Q (Stone, IAEA, INDC(NDS)-0833, 2021). A site's number counts its element's sites in the structure's order.", "Spin–orbit coupling is left out, which can move the gradients at and beside Np. In our tests it moved some heavy elements' by next to nothing, and Bi's in Bi₂Se₃ by over half.", "The gradients are those of the magnetic state, whose order, uneven filling of the orbitals or slight distortion can give a site a gradient or an asymmetry that the structure's symmetry forbids. Where it makes a site's atoms differ, the largest is given. An NQR line leaves out the hyperfine field of that order, which would split it.", "The remaining notes are on the crystal's structure and ground state.", "A partly filled 5f shell has several states in r²SCAN, and a calculation can end in one that is up to 0.1 eV per atom above the lowest, with another gap and another ranking of the magnetic orders.", "The ground state's moments on neptunium are the spins alone, without the orbital moments that spin–orbit coupling brings. The real moments on neptunium, and their order, may be quite different, or they may vanish.", "r²SCAN puts the filled 5f levels of neptunium too high and the empty ones too low, so the real gap may be much wider than r²SCAN's.", "With spin–orbit coupling a gap in r²SCAN is usually too narrow, so it needn't be nearer the real one than the gap without.", "r²SCAN can choose the wrong magnetic order, or give one to a crystal that really has none."], "caution": "The crystal's structure or ground state is in some doubt; see the notes after the results.", "values": {"sites": {"Na1": {"Vzz_1e21_V_per_m2": -0.4, "asymmetry": 0.0, "Vzz_axis": "along c", "isotope": "23Na", "quadrupole_coupling_size_MHz": 1.0, "highest_NQR_line_MHz": 0.5}, "Na2": {"Vzz_1e21_V_per_m2": -0.23, "asymmetry": 0.29, "Vzz_axis": "at 33° to its shortest bond (to S)", "isotope": "23Na", "quadrupole_coupling_size_MHz": 0.589, "highest_NQR_line_MHz": 0.299}, "Sc": {"Vzz_1e21_V_per_m2": 0.78, "asymmetry": 0.72, "isotope": "45Sc", "quadrupole_coupling_size_MHz": 4.15, "highest_NQR_line_MHz": 0.839}, "Np": {"Vzz_1e21_V_per_m2": null}, "S1": {"Vzz_1e21_V_per_m2": -0.72, "asymmetry": 0.0, "isotope": "33S", "quadrupole_coupling_size_MHz": 1.22, "highest_NQR_line_MHz": 0.608}, "S2": {"Vzz_1e21_V_per_m2": -2.65, "asymmetry": 0.16, "isotope": "33S", "quadrupole_coupling_size_MHz": 4.44, "highest_NQR_line_MHz": 2.23}}}, "structure": {"cell": {"a": 7.701, "c": 19.728}, "sites": [["Na", "3a", 0, 0, 0], ["Na", "9e", 0.5, 0, 0], ["Sc", "9d", 0.5, 0, 0.5], ["Np", "3b", 0, 0, 0.5], ["S", "6c", 0, 0, 0.2387], ["S", "18h", 0.1585, 0.8415, 0.0927]], "relaxed_in": "r²SCAN", "starting_structure": "a calculated one from the Alexandria database"}, "ground_state": {"method": "r²SCAN", "program": "dft", "energy_above_hull_meV_per_atom": 20, "magnetic_order": "antiferromagnetic", "kind_of_order_is_decided_in_this_method": false}, "notes_on_the_results": {"notes": ["In 10²¹ V/m², Vzz comes out as +17.8 (asymmetry 0.00) at Np. That isn't given as a value, since the f shell may be partly filled, and this calculation can't be relied on for which of its orbitals are filled.", "The remaining notes are on the crystal's structure and ground state.", "The magnetic order is undecided, since the states that were compared may fill their orbitals differently."]}, "run_times": {"this_property": ["r²SCAN single point with electric field gradients (32 atoms, 64 k-points, spin-polarised): 42 s on 16 vCPUs (Intel Xeon)."]}}